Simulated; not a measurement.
{"material": "Cu₅Sn₄", "family": "compounds of solder joints and wire bonds", "design": {"compound": "Cu5Sn4", "pad": "Cu", "solder": "Sn"}, "formula": "Cu5Sn4", "started_from": "a structure of the plain compound from a list of calculated crystals, which a learned potential may have relaxed", "space_group_of_that_start": "C2", "method": "r²SCAN, at 0 K, with the cell and atoms relaxed and without spin–orbit coupling", "check_against_measurements": {"summary": "For plain compounds the change of volume passed its check against diffraction, where differences between two missed by 1.6 percentage points (root mean square, 106 crystals), or 2.1 for those of Fe and Co (19). Differences in the heat missed calorimetry's by 11 kJ for each mole of atoms on 44 crystals, and by 9 on 8 of Fe and Co. Young's modulus was compared with measurements on 15, one of them calculated in another structure, while Fe₃Al, tried later, gave no value. The energy above rivals is unchecked.", "properties": {"change of volume": {"bar": "met", "least_change_taken_as_resolved": "2.2 percentage points"}, "heat of reaction": {"bar": "missed, with an error in a change of 11 kJ for each mole of atoms, against a bar of 8 and 27 for predicting no change", "least_change_taken_as_resolved": "11.1 kJ/mol of atoms"}, "Young's modulus": {"bar": "missed, with an error in a ratio of a factor of 1.33, against a bar of 1.22 and 1.58 for predicting no change", "least_change_taken_as_resolved": "34%"}}}, "warnings": "The compound is in the lowest of the ordered structures that were tried, which isn't always the one that is known, and it may form only when hot or under pressure. Most measured compounds of Cu, Ni, Fe and Co give out more heat than is calculated, so a positive heat needn't mean that one doesn't form. The rivals are the elements and a list of binary compounds, calculated in the same way, with no solid solutions or ternary compounds. Phonons aren't tested.", "volume_change_on_forming_from_the_solid_elements_percent": -6.04, "heat_of_formation_kJ_per_mole_of_atoms": -2.82, "energy_above_its_rivals_kJ_per_mole_of_atoms": 1.63, "rivals_lowest_mixture_by_shares_of_the_atoms": {"Cu": 0.111, "CuSn": 0.889}, "largest_move_of_an_atom_on_relaxing_angstrom": 0.03, "largest_strain_of_the_cells_shape_percent": 0.1, "passes_the_test_of_stability": true, "test_of_stability": "On relaxing, no atom moves by over 0.6 Å and the cell's shape strains by at most 12%. The crystal also lies at most 5 kJ for each mole of atoms above its rivals, or, if the compound without additives already lies above its own rivals, at most 5 kJ more than that.", "volume_cubic_angstrom_per_atom": 17.482, "density_g_per_cm3": 8.365, "structure_before_relaxing": {"cell_angstrom": [[6.42, -3.7002, 0.0], [6.42, 3.7002, 0.0], [-0.0982, 0.0, 10.2722]], "symbols": ["Cu", "Cu", "Cu", "Cu", "Cu", "Cu", "Cu", "Cu", "Cu", "Cu", "Cu", "Cu", "Cu", "Cu", "Cu", "Sn", "Sn", "Sn", "Sn", "Sn", "Sn", "Sn", "Sn", "Sn", "Sn", "Sn", "Sn"], "fractional_positions": [[0.32092, 0.67908, 0.0], [0.97927, 0.00331, 0.37663], [0.99669, 0.02073, 0.62337], [0.99636, 0.98901, 0.12533], [0.01099, 0.00364, 0.87467], [0.97402, 0.68583, 0.25008], [0.31417, 0.02598, 0.74992], [0.66216, 0.68824, 0.37706], [0.31176, 0.33784, 0.62294], [0.64706, 0.68646, 0.12528], [0.31354, 0.35294, 0.87472], [0.29863, 0.38073, 0.12536], [0.61927, 0.70137, 0.87464], [0.29411, 0.36816, 0.37626], [0.63184, 0.70589, 0.62374], [0.67828, 0.32172, 0.0], [0.65138, 0.34862, 0.5], [0.62235, 0.05179, 0.24968], [0.94821, 0.37765, 0.75032], [0.31383, 0.04447, 0.01943], [0.95553, 0.68617, 0.98057], [0.31209, 0.02528, 0.48002], [0.97472, 0.68791, 0.51998], [0.34171, 0.67776, 0.26952], [0.32224, 0.65829, 0.73048], [0.96978, 0.32859, 0.24983], [0.67141, 0.03022, 0.75017]]}, "structure_after_relaxing": {"cell_angstrom": [[6.3413, -3.6587, 0.0021], [6.3413, 3.6587, 0.0021], [-0.0937, 0.0, 10.1719]], "symbols": ["Cu", "Cu", "Cu", "Cu", "Cu", "Cu", "Cu", "Cu", "Cu", "Cu", "Cu", "Cu", "Cu", "Cu", "Cu", "Sn", "Sn", "Sn", "Sn", "Sn", "Sn", "Sn", "Sn", "Sn", "Sn", "Sn", "Sn"], "fractional_positions": [[0.32078, 0.67922, 0.0], [0.97795, 0.00638, 0.37655], [0.99362, 0.02205, 0.62345], [0.99493, 0.99094, 0.12557], [0.00906, 0.00507, 0.87443], [0.97355, 0.68601, 0.25126], [0.31399, 0.02645, 0.74874], [0.66101, 0.6866, 0.3767], [0.3134, 0.33899, 0.6233], [0.64657, 0.68534, 0.12569], [0.31466, 0.35343, 0.87431], [0.29916, 0.37967, 0.12552], [0.62033, 0.70084, 0.87448], [0.29793, 0.36647, 0.37645], [0.63353, 0.70207, 0.62355], [0.67704, 0.32296, 0.0], [0.65037, 0.34963, 0.5], [0.62265, 0.04892, 0.24851], [0.95108, 0.37735, 0.75149], [0.31411, 0.04327, 0.01855], [0.95673, 0.68589, 0.98145], [0.31273, 0.02421, 0.48014], [0.97579, 0.68727, 0.51986], [0.33778, 0.68052, 0.26865], [0.31948, 0.66222, 0.73135], [0.97306, 0.32898, 0.24897], [0.67102, 0.02694, 0.75103]]}, "hill_moduli_GPa": {"young": 112.5, "bulk": 94.6, "shear": 43.2}, "elastic_constants_in_the_relaxed_structures_axes_GPa": [[157.2, 71.8, 56.0, 0.0, 0.9, -0.0], [71.8, 158.1, 54.9, 0.0, 0.6, 0.0], [56.0, 54.9, 171.1, 0.0, 2.2, 0.0], [0.0, 0.0, 0.0, 36.5, -0.0, 0.3], [0.9, 0.6, 2.2, -0.0, 38.5, -0.0], [-0.0, 0.0, 0.0, 0.3, -0.0, 42.6]], "elasticity": "Voigt order xx, yy, zz, yz, xz, xy, with engineering shears, from stresses under strains of about 1% with the atoms relaxed. The moduli are Hill's means for random grains.", "run_times": ["r²SCAN relaxation of the cell, 2 runs (27 atoms): 214 to 970 s each on 16 vCPUs (AMD EPYC, Intel Xeon).", "r²SCAN relaxation in a strained cell, 8 runs (27 atoms): 554 to 1,150 s each on 16 vCPUs (AMD EPYC, Intel Xeon).", "r²SCAN relaxation in a strained cell, 2 runs (27 atoms): 390 to 476 s each on 60 vCPUs (AMD EPYC).", "r²SCAN bands in the DFT code (27 atoms): 224 s on 16 vCPUs (Intel Xeon)."]}